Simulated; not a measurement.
{"formula": "ZnInAlSe4", "space_group": "I-4", "property": "dielectric response", "method": {"name": "r²SCAN perturbation theory for the field, and r²SCAN+rVV10 finite displacements for the vibrations, at 0 K", "program": "dft", "known_error": "In our tests against measurements, in r²SCAN, electronic permittivities of main-group and closed-shell compounds were typically 4% too high (65 crystals), and static ones under 20 were 4% off (85, mostly measured at room temperature)."}, "notes": ["The indices and the reflectance, at normal incidence, hold well below the gap and above the vibrations, and the polarisability is by Clausius and Mossotti's relation. A single permittivity is a mean over directions, and the single index and the reflectance follow from the mean electronic permittivity. The principal indices are listed lowest first, and the birefringence is their spread.", "Tensors have x along a and y in the plane of a and b, and a Born tensor is that of the atom at its site's listed position, with a row for each direction of the field.", "The listed frequencies are harmonic, at Γ and transverse, with each degenerate set given once. Stability away from Γ wasn't calculated.", "The static permittivity is for a cell that keeps its shape, so it leaves out any part from a piezoelectric strain.", "The remaining notes are on the crystal's structure and ground state.", "The gap in r²SCAN+rVV10 is typically 20 to 30% too narrow, by our tests."], "values": {"static_permittivity": 9.41, "electronic_permittivity": 6.27, "ionic_permittivity": 3.14, "refractive_index": 2.5, "principal_refractive_indices": [2.484, 2.514, 2.514], "birefringence": 0.03, "reflectance_below_the_gap": 0.184, "electronic_polarisability_Å3_per_formula_unit": 26.8, "static_permittivity_tensor": [[9.46, 0, 0], [0, 9.46, 0], [0, 0, 9.3]], "electronic_permittivity_tensor": [[6.32, 0, 0], [0, 6.32, 0], [0, 0, 6.17]], "born_charges_e": [{"site": "Zn", "mean": 2.04, "tensor": [[1.86, -0.13, 0], [0.13, 1.86, 0], [0, 0, 2.4]]}, {"site": "In", "mean": 2.82, "tensor": [[2.99, 0.36, 0], [-0.36, 2.99, 0], [0, 0, 2.47]]}, {"site": "Al", "mean": 2.49, "tensor": [[2.65, -0.48, 0], [0.48, 2.65, 0], [0, 0, 2.17]]}, {"site": "Se", "mean": -1.84, "tensor": [[-1.91, 0.62, 0.47], [0.49, -1.84, 0.27], [0.32, 0.29, -1.76]]}], "infrared_active_frequencies_cm-1": [71, 88, 104, 113, 191, 200, 211, 224, 335, 386], "permittivity_that_each_adds": [0.37, 0.08, 0.38, 0.06, 0.31, 0.93, 0.15, 0.11, 0.58, 0.16], "other_optical_frequencies_cm-1": [136, 191, 202], "highest_polar_longitudinal_frequency_cm-1": 401}, "structure": {"cell": {"a": 5.599, "c": 11.249}, "sites": [["Zn", "2a", 0, 0, 0], ["In", "2c", 0, 0.5, 0.25], ["Al", "2d", 0, 0.5, 0.75], ["Se", "8g", 0.2208, 0.2523, 0.6148]], "relaxed_in": "r²SCAN+rVV10", "starting_structure": "a calculated one from the Alexandria database"}, "ground_state": {"method": "r²SCAN+rVV10", "program": "dft", "energy_above_hull_meV_per_atom": 1, "magnetic_order": "none"}, "notes_on_the_results": {"notes": ["Of the 3.14 that the ions add to the mean permittivity, 0.93 comes from the vibration at 200 cm⁻¹ (kinetic energy 47% Se, 34% In and 18% Zn), 0.58 from that at 335 cm⁻¹ (83% Al and 16% Se) and 0.38 from that at 104 cm⁻¹ (53% Se and 47% Zn). The lowest vibration that adds 0.1 or more is at 71 cm⁻¹ (50% Se, 31% In and 18% Zn), and adds 0.37. The polar vibrations' mean frequency, weighted by what each adds and taken over inverse squares, is 137 cm⁻¹.", "The lowest optical vibration's kinetic energy is 50% Se, 31% In and 18% Zn, and the highest one's 83% Al and 15% Se."]}, "run_times": {"this_property": ["r²SCAN+rVV10 finite-difference Γ-point phonons with their ground state (7 atoms, 75 k-points): 42 s on 16 vCPUs (Intel Xeon).", "r²SCAN DFPT permittivity and Born charges with their ground state (7 atoms, 75 k-points, further k-points of its own for the field's response): 23 s on 16 vCPUs (Intel Xeon).", "Together these used 17 vCPU-minutes."]}}